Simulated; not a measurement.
{"formula": "Ce3PuO8", "space_group": "R-3m", "property": "relaxed structure and formation energy", "method": {"name": "r²SCAN", "program": "dft", "known_error": "On compounds of Pa to Cm in our tests, with or without rVV10, it missed over 50 measured formation enthalpies by 0.07 to 0.08 eV per atom and 147 volumes by 2.2% on average."}, "notes": ["A learned potential took the relaxation's first steps, and DFT finished it. No distortion of lower symmetry was looked for, except any that an order of spins or orbitals brings, so the crystal may be unstable against one.", "The values with spin–orbit coupling rest on a further run, with no atom moved and the spins started along c. All the others leave it out. With Pa to Cm we haven't tested the coupling's effect on the formation energy against measurement, and it can differ much between functionals and between programs.", "The hull is built from a list of measured and predicted phases of these elements, in the same method. Most of those were relaxed by a learned potential and then loosely by DFT, which in a few left the potential's cell as it was.", "In our tests the cohesive energies of Th to Cm missed by up to 1 eV per atom.", "The density takes Pu's mass number as 244.", "A label such as Ce1 counts that element's sites, in the structure's order.", "The formation energy is relative to fcc Ce, distorted δ-Pu (not its usual form, antiferromagnetic in r²SCAN, unlike the real metal) and O₂ molecules.", "Our list of phases has no other structure of this formula, so none was compared.", "A partly filled 5f shell has several states in r²SCAN, and a calculation can end in one that is up to 0.1 eV per atom above the lowest, with another gap and another ranking of the magnetic orders.", "The moments on plutonium are the spins alone, without the orbital moment, which opposes the spin and is usually as large or larger. The real moments on plutonium, and their order, may be quite different, or they may vanish.", "Plutonium has no stable isotope, so this crystal is radioactive.", "Its gap is called direct or indirect in the zone of the magnetic cell, which is twice as large as the crystal's primitive cell and folds its bands. r²SCAN puts the filled 5f levels of plutonium too high and the empty ones too low, so the real gap may be much wider than r²SCAN's, as it was by 1.5 to 2 eV in our tests of three dioxides.", "With spin–orbit coupling a gap in r²SCAN is usually too narrow, so it needn't be nearer the real one than the gap without.", "r²SCAN can choose the wrong magnetic order, or give one to a crystal that really has none."], "caution": "Some of these results are doubtful; see the notes after them.", "structure": {"cell": {"a": 3.833, "c": 37.686}, "sites": [["Ce", "3a", 0, 0, 0], ["Ce", "6c", 0, 0, 0.2498], ["Pu", "3b", 0, 0, 0.5], ["O", "6c", 0, 0, 0.0627], ["O", "6c", 0, 0, 0.1865], ["O", "6c", 0, 0, 0.3124], ["O", "6c", 0, 0, 0.4379]], "relaxed_in": "r²SCAN", "before_relaxation": {"source": "a guess, made by putting other elements into another crystal's structure, and relaxing or resizing it with learned potentials", "space_group": "R-3m", "cell": {"a": 3.829, "c": 37.703}, "sites": [["Ce", "3a", 0, 0, 0], ["Ce", "6c", 0, 0, 0.2498], ["Pu", "3b", 0, 0, 0.5], ["O", "6c", 0, 0, 0.0628], ["O", "6c", 0, 0, 0.1863], ["O", "6c", 0, 0, 0.3124], ["O", "6c", 0, 0, 0.4386]]}}, "values": {"formation_energy_eV_per_atom": -3.686, "energy_above_hull_meV_per_atom": 0, "cohesive_energy_eV_per_atom": 6.84, "band_gap_eV": 0.97, "gap_is_direct": false, "least_direct_gap_eV": 1.07, "density_g_per_cm3": 8.23, "volume_Å3_per_atom": 13.32, "magnetic_order": "antiferromagnetic", "kind_of_order_is_decided_in_this_method": false, "net_moment_μB_per_formula_unit": 0.0, "formation_energy_with_spin_orbit_eV_per_atom": -3.698, "band_gap_with_spin_orbit_eV": 0.72, "dimensions_of_bonding": 3, "is_polar": false, "nearest_neighbours_Å": {"Pu–O": 2.34, "Ce–O": 2.35}, "neighbours": {"Ce1 and Ce2": "8 O at 2.35 to 2.39 Å [CeO₈ cube]", "Pu": "8 O at 2.34 Å [PuO₈ cube]", "O1 and O3": "4 Ce at 2.35 to 2.36 Å", "O2": "3 Pu at 2.34 Å and 1 Ce at 2.39 Å", "O4": "1 Pu at 2.34 Å and 3 Ce at 2.35 Å"}, "shortest_distances_of_other_pairs_Å": {"Ce–Ce": 3.83, "Pu–Pu": 3.83, "Ce–Pu": 3.84}, "lowest_mixture_of_other_formulas": [{"formula": "CeO2", "space_group": "Fm-3m", "share_of_atoms": 0.5, "formation_energy_eV_per_atom": -3.718, "structure_is_from": "the Materials Project"}, {"formula": "CePuO4", "space_group": "R-3m", "share_of_atoms": 0.5, "formation_energy_eV_per_atom": -3.654, "structure_is_from": "Alexandria"}], "energy_above_that_mixture_meV_per_atom": 0}, "notes_on_the_results": {"notes": ["Through its 8 O, Ce1 shares edges with 12 Ce. Through its 8 O, Ce2 shares edges with 9 Ce and 3 Pu. Through its 8 O, Pu shares edges with 6 Ce and 6 Pu.", "The relaxed crystal is itself among the listed phases, one built by analogy with a form of Ce₃UO₈.", "The magnetic order is undecided, since the states that were compared may fill their orbitals differently.", "Against the structure on which the magnetic orders were first compared, the lowest one's relaxation strains the crystal by up to 1.6%.", "A run with spin–orbit coupling can settle in several states, so it was started both afresh and from the saved density of a run without the coupling. The start from the density gives the values with the coupling, since it ended 21 meV per Pu atom below the fresh start, which had a gap of 0.27 eV. These starts can't rule out a still lower state. Each run that read the density was on the DFT code, and its time includes a repeat of the run that saved it."]}, "run_times": {"relaxation_and_ground_state": ["The learned potential PET-OMat, first guess at the structure, which DFT may not use (12 atoms): 9 s on 4 vCPUs (Intel Xeon).", "r²SCAN single point, 8 runs (12 atoms, spin-polarised): from 40 s to 5.6 min (both of those: 128 k-points, light settings) on 4 vCPUs (Intel Xeon), summing to 19 min.", "r²SCAN single point, 18 runs (spin-polarised): from 17 s (12 atoms, 400 k-points, light settings) to 4.3 min (48 atoms, 128 k-points, light settings) on 16 vCPUs, summing to 27 min.", "r²SCAN relaxation, 4 runs (spin-polarised): from 48 s (12 atoms, 256 k-points, 7 steps) to 3.3 min (24 atoms, 64 k-points, 8 steps) on 16 vCPUs, summing to 8.3 min.", "r²SCAN single point, with its SCF unconverged (24 atoms, 64 k-points, spin-polarised, light settings): 4.2 min on 16 vCPUs (Intel Xeon).", "r²SCAN single point with band energies, 3 runs (24 atoms, spin-polarised): from 85 s (49 k-points, bands at 11 k-points) to 3.5 min (64 k-points, bands at 114 k-points) on 16 vCPUs, summing to 7.3 min.", "r²SCAN+SOC single point with band energies, 4 runs (24 atoms, 49 k-points): from 8.9 min (bands at 11 k-points) to 71 min (with a search for the band edges over many further k-points) on 16 vCPUs, summing to 2.2 h.", "Together these used 48 vCPU-hours."]}}